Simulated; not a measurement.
{"formula": "CrTiO3(OH)", "space_group": "Pmc2_1", "property": "magnetic ground state among collinear orders", "method": {"name": "r²SCAN+U (U = 1 eV on Cr and 1.4 eV on Ti)", "program": "dft", "known_error": "On oxides and halides with a U in our tests, it told rightly whether a magnet has a net moment or is an antiferromagnet in 158 of 184, missed measured ordered moments by 0.3 μB on average, and gave an order to 10 of 11 that really have none. Its competing phases and elements may have used any of our builds. Put on one zero, their energies agreed within 0.13 meV per atom in nine of ten, but about one magnetic run in fifty ended in another state."}, "notes": ["The moments are spins alone, and a site's is that within a sphere whose radius is about 0.4 of its atom's shortest bond.", "In our tests on oxides, the gap in r²SCAN with a U missed measured ones by 0.5 eV on average, and was about as often too wide as too narrow."], "caution": "Some of these results are doubtful; see the notes after them.", "values": {"magnetic_order": "antiferromagnetic", "kind_of_order_is_decided_in_this_method": true, "net_moment_μB_per_formula_unit": 0.0, "site_moments_μB": {"Cr": [2.39, -2.39]}, "list_of_orders": [{"order": "spins opposed in all of the Cr–Cr pairs at 2.96 Å, none at 4.71 Å and none at 5.24 Å", "energy_meV_per_magnetic_atom": -4.4}, {"order": "spins opposed in all of the Cr–Cr pairs at 2.96 Å, none at 4.71 Å and all at 5.24 Å", "energy_meV_per_magnetic_atom": -4.4}, {"order": "spins opposed in all of the Cr–Cr pairs at 2.96 Å, none at 4.71 Å and half at 5.24 Å", "energy_meV_per_magnetic_atom": -4.4}, {"order": "the ground state's order (spins opposed in all of the Cr–Cr pairs at 2.96 Å, all at 4.71 Å and none at 5.24 Å)", "energy_meV_per_magnetic_atom": -4.4}, {"order": "parallel spins", "energy_meV_per_magnetic_atom": 0}]}, "structure": {"cell": {"a": 2.948, "b": 4.72, "c": 9.737}, "sites": [["Cr", "2a", 0, 0.2077, 0], ["Ti", "2b", 0.5, 0.302, 0.2829], ["O", "2a", 0, 0.084, 0.3582], ["O", "2a", 0, 0.4509, 0.168], ["O", "2b", 0.5, 0.0152, 0.1031], ["O", "2b", 0.5, 0.4163, 0.9139], ["H", "2b", 0.5, 0.1895, 0.6124]], "relaxed_in": "r²SCAN+U (U = 1 eV on Cr and 1.4 eV on Ti)", "starting_structure": "a calculated one, made by putting other elements into a structure from the Materials Project or the Crystallography Open Database and relaxing it with the learned potential PET-OMat"}, "ground_state": {"method": "r²SCAN+U", "program": "dft", "energy_above_hull_meV_per_atom": 15}, "notes_on_the_results": {"notes": ["By their coarse meshes of k-points, the list's energies can be several meV off.", "Spins are opposed in all of the Cr–Cr pairs at 2.95 Å. The spins form (110) layers 1.0 to 1.5 Å apart, two up and two down.", "This is the lowest state found from 13 collinear starts. The list's distances and energies, per Cr, are from rougher runs with fewer k-points, on the structure relaxed from parallel spins. With the two compared states relaxed and with the full k-points, this state lies 6.1 meV per Cr below parallel spins. The list leaves out further states, from −4.0 up."]}}